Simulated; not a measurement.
{"formula": "CsTaB2O6", "space_group": "Pmn2_1", "property": "electronic permittivity and Born charges", "method": {"name": "HSE06 perturbation theory, with the ions held, on the structure from r²SCAN", "program": "dft", "known_error": "In our tests of HSE06 on 19 crystals without moments, the electronic permittivity was typically 2% from the measured one, and at worst 35% too low."}, "notes": ["Those differ slightly, which adds to the error of any difference between the runs, and can by itself fail a check.", "The indices and the reflectance, at normal incidence, hold well below the gap and above the vibrations, and the polarisability is by Clausius and Mossotti's relation. A single permittivity is a mean over directions, and the single index and the reflectance follow from the mean electronic permittivity. The principal indices are listed lowest first, and the birefringence is their spread.", "Tensors have x along a and y in the plane of a and b, and a Born tensor is that of the atom at its site's listed position, with a row for each direction of the field. An element's sites are numbered in the structure's order.", "The structure's stability wasn't tested in HSE06.", "The values leave out spin–orbit coupling.", "The remaining notes are on the crystal's structure and ground state.", "In a wide-gap oxide of Ti, V, Nb, Ta, Mo or W, the gap in r²SCAN is typically 0 to 15% below the measured edge of absorption, by our tests."], "caution": "Some of these results are doubtful; see the notes after them.", "values": {"electronic_permittivity": 3.07, "refractive_index": 1.75, "principal_refractive_indices": [1.743, 1.752, 1.76], "birefringence": 0.018, "reflectance_below_the_gap": 0.075, "electronic_polarisability_Å3_per_formula_unit": 14.2, "electronic_permittivity_tensor": [[3.04, 0, 0], [0, 3.07, 0], [0, 0, 3.1]], "born_charges_e": [{"site": "Cs", "mean": 1.36, "tensor": [[1.44, 0, 0], [0, 1.34, -0.05], [0, -0.03, 1.3]]}, {"site": "Ta", "mean": 7.14, "tensor": [[6.2, 0, 0], [0, 8.57, -0.06], [0, -0.02, 6.65]]}, {"site": "B", "mean": 2.55, "tensor": [[3.43, -0.16, 0.75], [-0.07, 0.72, -0.21], [0.65, -0.34, 3.49]]}, {"site": "O1", "mean": -2.96, "tensor": [[-1.16, 0, 0], [0, -6.48, 0.03], [0, 0.01, -1.25]]}, {"site": "O2", "mean": -1.73, "tensor": [[-2.92, 0, 0], [0, -0.63, 0.06], [0, 0.1, -1.65]]}, {"site": "O3", "mean": -2.13, "tensor": [[-1.99, 0.08, -1.03], [0.04, -1.06, 0.18], [-0.89, 0.26, -3.35]]}, {"site": "O4", "mean": -2.32, "tensor": [[-3.23, 0.22, 1.72], [0.14, -1.06, -0.1], [1.81, -0.18, -2.66]]}]}, "structure": {"cell": {"a": 7.606, "b": 3.91, "c": 9.834}, "sites": [["Cs", "2a", 0, -0.0164, 0], ["Ta", "2a", 0, 0.5592, 0.3852], ["B", "4b", 0.1626, 0.4938, 0.6741], ["O", "2a", 0, 0.0382, 0.3827], ["O", "2a", 0, 0.4806, 0.7402], ["O", "4b", 0.1756, 0.5334, 0.5378], ["O", "4b", 0.1914, 0.5368, 0.2517]], "relaxed_in": "r²SCAN", "starting_structure": "a measured one from the Crystallography Open Database"}, "ground_state": {"method": "r²SCAN", "program": "dft", "energy_above_hull_meV_per_atom": 0, "magnetic_order": "none"}, "notes_on_the_results": {"notes": ["The field's k-mesh was a little too coarse. So HSE06's response is corrected by two thirds of the change that r²SCAN shows from that mesh to a converged one, since HSE06's electronic permittivity changed by about that share in our tests. Uncorrected, the mean electronic permittivity is 3.04."]}, "run_times": {"this_property": ["HSE06 single point (20 atoms, 8 k-points): 10 s on 16 vCPUs (AMD EPYC).", "HSE06 DFPT permittivity and Born charges with their ground state (20 atoms, 8 k-points): 5.8 min on 16 vCPUs (AMD EPYC).", "r²SCAN DFPT permittivity and Born charges with their ground state (20 atoms, 8 k-points): 89 s on 4 vCPUs (AMD EPYC).", "r²SCAN DFPT permittivity and Born charges with their ground state (20 atoms, 36 k-points, further k-points of its own for the field's response): 72 s on 4 vCPUs (Intel Xeon 6975P-C).", "Together these used 1.8 vCPU-hours."]}}